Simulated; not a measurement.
{"material": "amorphous C₅₅Si₂₀N₁₈H₇ at 2.419 g/cm³", "family": "covalent amorphous films", "design": {"base": "C", "second": "Si", "second_percent": 20, "third": "N", "third_percent": 18, "fourth": "H", "fourth_percent": 7, "packing": 80}, "nominal_atomic_percent": {"C": 55.0, "H": 7.0, "N": 18.0, "Si": 20.0}, "method": "One cell of this glass, which learned potentials quenched from the melt and DFT then relaxed. One cell's values scatter about the glass's. Springs hindered gas molecules from forming while it was hot, and where there is Si they also hinder any O from bonding to C or H. The density is an input. So fast a quench leaves far more dangling bonds than a real film has, and the composition may really crystallise or unmix. VASP then calculated the cells in r²SCAN+rVV10 at one k-point, without spin. A cell counts as relaxed if no force is over 0.15 eV/Å. A learned potential proposes how the ions follow a strain or a field, and directions in which it slides are pinned. That can leave one cell's modulus a fifth too high. The moduli are Voigt's averages, an upper bound. Neighbours are counted within 0.4 Å of the sum of their covalent radii but not across four-membered rings, and their means are over the atoms other than hydrogen. The mean bond length averages each kind of bond's median, and leaves out bonds to hydrogen. The formation energy is from the elements' crystals and molecules, whose runs had their own cutoff and k-meshes, with no correction. The electrons' responses are plain r²SCAN's. The spectrum is of independent electrons on a finer mesh, with the empty bands raised by HSE06's shift. The index is at 633 nm, from ε∞ in a finite field, with that spectrum's dispersion. A defect's absorption can pull a cell's index below √ε∞.", "check_against_measurements": {"summary": "Against measurements on deposited films, at their measured densities, this method's mean error, and its root-mean-square error in a change, were: Young's modulus 15% high and 31% (9 cases, and 4 with no value); index 31% high and 76% (10 cases, and 7 with no value); dielectric constant κ 4% low and 23% (13 cases, and 1 with no value). Over amorphous materials of all sorts, they were 1% high and 2% for 50 bond lengths, and 1% high and 13% for 53 coordination numbers. The index did no better than predicting no change. No formation energy or thermal conductivity was compared.", "properties": {"Young's modulus": {"bar": "missed, with an error in a change of 31%, against a bar of 22% and 143% for predicting no change", "least_change_taken_as_resolved": "37%"}, "dielectric constant κ": {"bar": "missed, with an error in a change of 23%, against a bar of 15% and 40% for predicting no change", "least_change_taken_as_resolved": "27%"}, "mean bond length": {"bar": "missed, with an error in a change of 2.7% among films, against a bar of 2% and 22% for predicting no change", "least_change_taken_as_resolved": "4%"}, "mean coordination number": {"bar": "missed, with an error in a change of 13% (15% among films), against a bar of 10% and 69% for predicting no change", "least_change_taken_as_resolved": "17%"}}, "failed": {"refractive index": "an error in a change of 76%, against a bar of 3.5% and 18% for predicting no change"}}, "atoms_in_the_cell": {"C": 58, "H": 7, "N": 19, "Si": 21}, "density_g_per_cm3": 2.419, "youngs_modulus_gpa": 203.851, "mean_coordination": 3.276, "mean_bond_length_angstrom": 1.614, "formation_energy_ev_per_atom": -0.008, "pressure_gpa": 3.281, "bulk_modulus_gpa": 131.25, "shear_modulus_gpa": 82.123, "failures": [], "structure_from_the_learned_potential": {"cubic_cell_side_angstrom": 10.23, "positions_angstrom": {"C": [[2.501, 5.753, 6.915], [9.732, 1.361, 10.112], [0.823, 3.349, 3.738], [0.414, 2.283, 2.699], [1.15, 9.9, 0.832], [4.0, 8.673, 6.012], [2.088, 3.94, 3.613], [4.841, 0.682, 7.683], [7.101, 7.379, 9.25], [0.572, 4.595, 5.899], [9.96, 5.291, 6.816], [1.625, 1.426, 2.58], [4.316, 4.197, 2.639], [8.945, 3.354, 4.983], [3.226, 8.681, 2.571], [8.336, 2.369, 4.189], [0.091, 4.355, 0.345], [2.553, 4.065, 1.031], [6.273, 5.97, 6.974], [9.536, 7.017, 8.51], [2.949, 4.029, 2.453], [1.92, 4.902, 5.913], [4.385, 8.131, 3.508], [2.602, 7.899, 1.446], [2.678, 4.423, 4.814], [1.108, 7.897, 9.764], [1.341, 4.377, 0.634], [7.038, 2.539, 3.664], [4.881, 3.992, 3.91], [10.19, 0.085, 0.136], [7.663, 6.058, 7.297], [8.163, 6.818, 8.366], [5.945, 4.89, 6.216], [8.574, 5.192, 6.621], [4.716, 8.105, 7.048], [4.038, 4.292, 4.973], [3.6, 8.322, 4.633], [1.563, 8.6, 0.668], [6.245, 3.588, 4.211], [6.778, 4.202, 5.376], [2.196, 7.332, 8.915], [2.392, 8.928, 3.872], [8.009, 9.651, 9.394], [4.952, 6.675, 7.132], [1.952, 0.437, 1.72], [3.931, 5.783, 6.874], [0.089, 3.673, 4.91], [9.255, 9.139, 10.04], [0.263, 6.225, 7.748], [8.592, 9.915, 6.519], [10.015, 7.979, 9.442], [4.55, 4.558, 6.325], [8.125, 4.243, 5.684], [6.999, 8.867, 9.008], [4.465, 3.416, 7.365], [1.674, 6.383, 7.867], [3.394, 3.224, 8.186], [8.739, 0.654, 7.241]], "H": [[6.204, 6.927, 8.837], [9.734, 5.13, 10.102], [2.22, 6.931, 1.788], [6.758, 2.043, 6.304], [2.463, 8.224, 8.303], [1.304, 0.577, 7.176], [5.312, 0.273, 4.283]], "N": [[9.745, 8.027, 2.505], [6.96, 8.297, 1.788], [7.581, 7.884, 4.367], [5.87, 1.196, 1.115], [8.954, 5.353, 3.105], [5.259, 3.702, 0.082], [4.855, 6.514, 0.487], [6.068, 10.158, 3.691], [3.352, 10.134, 2.073], [7.03, 2.246, 8.876], [3.425, 1.504, 10.121], [9.953, 10.01, 4.372], [10.007, 7.522, 4.965], [2.28, 0.461, 7.411], [8.325, 0.363, 2.282], [4.438, 9.134, 9.91], [3.694, 1.205, 4.954], [6.705, 5.52, 1.585], [7.972, 3.179, 1.187]], "Si": [[6.742, 1.017, 2.596], [5.323, 9.323, 8.376], [2.77, 0.618, 3.764], [4.409, 0.349, 0.677], [3.277, 1.381, 8.419], [6.548, 2.598, 0.25], [8.353, 1.154, 8.924], [5.917, 2.114, 7.486], [8.836, 8.819, 5.152], [9.371, 1.076, 3.452], [3.653, 0.248, 6.314], [6.522, 7.012, 0.766], [8.581, 8.987, 1.66], [0.573, 8.603, 3.841], [8.968, 6.905, 3.654], [7.859, 4.551, 2.247], [5.154, 4.966, 1.203], [3.645, 3.217, 10.006], [6.262, 8.489, 3.401], [3.671, 7.592, 10.206], [9.695, 2.761, 1.018]]}}, "structure_relaxed_by_dft": {"cubic_cell_side_angstrom": 10.23, "positions_angstrom": {"C": [[2.497, 5.762, 6.934], [9.744, 1.377, 10.064], [0.813, 3.374, 3.733], [0.414, 2.293, 2.708], [1.143, 9.908, 0.819], [3.989, 8.626, 6.038], [2.075, 3.994, 3.591], [4.851, 0.632, 7.657], [7.092, 7.39, 9.238], [0.574, 4.583, 5.921], [9.962, 5.257, 6.856], [1.622, 1.44, 2.581], [4.317, 4.207, 2.627], [8.952, 3.329, 4.994], [3.225, 8.665, 2.592], [8.334, 2.348, 4.213], [0.07, 4.427, 0.366], [2.537, 4.122, 1.016], [6.273, 5.963, 6.98], [9.529, 7.006, 8.516], [2.946, 4.09, 2.44], [1.913, 4.925, 5.911], [4.393, 8.105, 3.513], [2.589, 7.902, 1.466], [2.666, 4.484, 4.788], [1.087, 7.868, 9.8], [1.33, 4.474, 0.632], [7.035, 2.524, 3.681], [4.879, 3.991, 3.908], [10.201, 0.097, 0.097], [7.663, 6.037, 7.311], [8.157, 6.815, 8.368], [5.944, 4.902, 6.206], [8.569, 5.159, 6.651], [4.696, 8.089, 7.093], [4.033, 4.338, 4.942], [3.614, 8.281, 4.652], [1.533, 8.592, 0.7], [6.239, 3.562, 4.228], [6.776, 4.176, 5.392], [2.19, 7.343, 8.923], [2.41, 8.89, 3.894], [8.029, 9.646, 9.344], [4.947, 6.664, 7.161], [1.924, 0.434, 1.73], [3.933, 5.779, 6.892], [0.104, 3.655, 4.923], [9.261, 9.147, 10.035], [0.255, 6.208, 7.769], [8.659, 9.946, 6.536], [10.008, 7.968, 9.461], [4.552, 4.569, 6.311], [8.125, 4.217, 5.698], [6.998, 8.875, 8.998], [4.476, 3.344, 7.206], [1.679, 6.378, 7.884], [3.507, 3.159, 8.146], [8.84, 0.748, 7.174]], "H": [[6.185, 6.929, 8.844], [9.679, 5.236, 10.224], [2.222, 6.921, 1.8], [6.821, 1.893, 6.246], [2.436, 8.255, 8.33], [1.309, 0.627, 7.257], [5.303, 0.288, 4.256]], "N": [[9.743, 8.009, 2.503], [6.971, 8.299, 1.792], [7.589, 7.886, 4.38], [5.87, 1.213, 1.11], [8.926, 5.329, 3.137], [5.239, 3.726, 0.051], [4.846, 6.536, 0.507], [6.071, 10.156, 3.68], [3.327, 10.133, 2.101], [6.995, 2.232, 8.815], [3.42, 1.522, 10.151], [9.966, 10.0, 4.374], [10.006, 7.514, 4.967], [2.291, 0.467, 7.456], [8.342, 0.364, 2.27], [4.422, 9.15, 9.941], [3.686, 1.189, 4.961], [6.711, 5.523, 1.564], [7.957, 3.18, 1.152]], "Si": [[6.754, 1.014, 2.584], [5.31, 9.309, 8.403], [2.774, 0.604, 3.757], [4.395, 0.37, 0.705], [3.36, 1.337, 8.454], [6.526, 2.609, 0.201], [8.354, 1.163, 8.861], [5.907, 2.057, 7.375], [8.845, 8.807, 5.187], [9.386, 1.07, 3.454], [3.626, 0.225, 6.317], [6.525, 7.024, 0.764], [8.595, 8.989, 1.658], [0.575, 8.583, 3.836], [8.963, 6.889, 3.667], [7.867, 4.552, 2.213], [5.15, 4.981, 1.187], [3.606, 3.255, 9.957], [6.268, 8.479, 3.41], [3.654, 7.597, 10.213], [9.699, 2.769, 0.982]]}}, "run_times": ["melt and quenches on learned NEPs in LAMMPS, and an anneal on PET-MAD-S 1.6, 6 runs (104 to 108 atoms): 3,337 to 6,574 s each on 4 vCPUs (AMD EPYC, Intel Xeon).", "r²SCAN+rVV10 relaxation in VASP, 6 runs (104 to 108 atoms): 299 to 715 s each on 16 vCPUs (AMD EPYC, Intel Xeon).", "r²SCAN response to a field in VASP (105 atoms): 864 s on 16 vCPUs (Intel Xeon).", "r²SCAN+rVV10 force constants in VASP (105 atoms): 843 s on 16 vCPUs (AMD EPYC).", "r²SCAN+rVV10 elastic constants in VASP, 6 runs (104 to 108 atoms): 644 to 1,191 s each on 16 vCPUs (AMD EPYC, Intel Xeon).", "HSE06 levels in VASP, 4 runs (104 to 105 atoms): 76 to 740 s each on 16 vCPUs (AMD EPYC).", "r²SCAN optical spectrum in VASP, 4 runs (104 to 105 atoms): 217 to 491 s each on 16 vCPUs (AMD EPYC, Intel Xeon).", "r²SCAN response to a field in VASP, with no result, 3 runs: 33 to 3,269 s each on 16 vCPUs (AMD EPYC, Intel Xeon)."]}